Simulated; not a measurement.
{"formula": "SrV3O7", "space_group": "Pmmn", "property": "lattice thermal conductivity", "of": {"temperature_K": 300}, "method": {"name": "harmonic phonons by finite displacements in r²SCAN+U", "program": "Our DFT code for the forces and phonopy 4.13 for the interpolation, with our own scripts for the force constants and sums", "known_error": "In our tests of r²SCAN, 11 of 136 crystals with a measured structure had an imaginary mode, and in 7 crystals whose lowest mode was at 20i to 73i cm⁻¹, VASP's lay within 9 cm⁻¹ of it."}, "notes": ["Wavevectors q are in the reciprocal axes of the conventional cell.", "The remaining notes are on the crystal's structure and ground state.", "r²SCAN+U can choose the wrong magnetic order, or give one to a crystal that really has none.", "A U can give moments to a compound with one d electron that really has none, as it does the metal SrVO₃, and VO₂, whose ions really pair."], "structure": {"origin_choice": 2, "cell": {"a": 5.271, "b": 10.495, "c": 5.398}, "sites": [["Sr", "2a", 0.25, 0.25, 0.1447], ["V", "2b", 0.25, 0.75, 0.4091], ["V", "4e", 0.25, 0.0166, 0.6221], ["O", "2b", 0.25, 0.75, 0.108], ["O", "4e", 0.25, 0.0489, 0.9146], ["O", "8g", 0.0132, 0.6205, 0.5382]], "relaxed_in": "r²SCAN+U (U = 1 eV on V)", "starting_structure": "a measured one from the Crystallography Open Database"}, "values": {"conductivity_W_per_m_K": null}, "ground_state": {"method": "r²SCAN+U", "program": "our DFT code", "energy_above_hull_meV_per_atom": 10, "magnetic_order": "antiferromagnetic"}, "notes_on_the_results": {"notes": ["No conductivity was calculated, since the Boltzmann equation needs every phonon to be real.", "There are imaginary modes at 1 of the 8 wavevectors that were calculated. The lowest calculated mode is 24i cm⁻¹ at q = (0, 0, 1/2). It has 42% of its kinetic energy on Sr, 32% on V and 26% on O, and moves the atoms mostly along a. O moves furthest. So the crystal would probably distort at 0 K, unless zero-point motion prevents it. Heat can make such a structure stable, which harmonic phonons can't show."]}, "run_times": {"this_property": ["Our DFT code, r²SCAN+U single point, 87 runs (spin-polarised): from 28 s (22 atoms, 96 k-points) to 2.0 min (44 atoms, 48 k-points) on 16 vCPUs (AMD EPYC), summing to 1.9 h.", "Our DFT code, PBEsol+U single point, 5 runs (22 atoms, spin-polarised): from 8 s (18 k-points, light settings) to 1.9 min (144 k-points) on 4 vCPUs, summing to 3.7 min.", "Our DFT code, PBEsol+U search for the lowest filling of the orbitals, 2 runs (22 atoms, 8 k-points, spin-polarised, light settings): 6 to 7 s each on 4 vCPUs (Intel Xeon 6975P-C).", "Our DFT code, PBEsol+U relaxation (22 atoms, 36 k-points, spin-polarised, 6 steps): 47 s on 4 vCPUs (Intel Xeon 6975P-C).", "Our DFT code, PBEsol+U single point with band energies (22 atoms, 144 k-points, bands at 73 k-points, spin-polarised): 36 s on 16 vCPUs (AMD EPYC).", "Our DFT code, PBEsol+U single point with band energies, 2 runs (22 atoms, 144 k-points, spin-polarised): 38 s (bands at 7 k-points) and 60 s (bands at 25 k-points) on 4 vCPUs (AMD EPYC 9R45).", "Our DFT code, PBEsol+U DFPT permittivity and Born charges with their ground state (22 atoms, 48 k-points, 192-point k-mesh for the field's response in a reduced basis, spin-polarised): 3.8 min on 16 vCPUs (AMD EPYC).", "phonopy, phonon spectrum and thermal properties from given force constants (22 atoms): 5 s on 4 vCPUs (AMD EPYC).", "phonopy, phonon density of states from given force constants (22 atoms): 2 s on 4 vCPUs (AMD EPYC).", "Together these used 32 vCPU-hours."]}}